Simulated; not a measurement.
{"formula": "Zn2GaSbO6", "space_group": "R3", "property": "phonon spectrum", "method": {"name": "harmonic phonons by finite displacements in r²SCAN", "program": "The DFT code for the forces and phonopy 4.13 for the interpolation, with our own scripts for the force constants and sums", "known_error": "In our tests of r²SCAN on insulators without moments, the highest optical frequency at Γ, without any longitudinal shift, was typically 1.3% from the measured one (91 crystals) and the entropy at 298 K 1.2% (62), with nine in ten within about 6 and 4%, but one soft polar mode was 30% too low."}, "notes": ["The force constants are from frozen waves at 4 distinct wavevectors, on a superlattice that is at least 10 Å across.", "The LO–TO splitting is from Born charges and ε∞ found by perturbation theory with r²SCAN.", "The optical frequencies at Γ are without the shift of the longitudinal modes.", "The sums over the modes are given whether or not the crystal survives to each temperature, and leave out anharmonicity and thermal expansion.", "An instability between the calculated wavevectors could be missed, as could a weak one to a uniform strain.", "The Debye temperature is that of a Debye spectrum with the same mean frequency, and can lie far from the usual one, which rests on the sound waves.", "The dispersion's lines are in the reciprocal axes of the conventional cell, and run from Γ up to the wave that doubles the primitive cell. A point with * is interpolated, which is least sure for the lowest branches, and can make a real mode imaginary. At ζ = 0 the longitudinal modes have their shift for that direction.", "Wavevectors q are in the reciprocal axes of the conventional cell.", "The values leave out spin–orbit coupling.", "The remaining notes are on the crystal's structure and ground state.", "The gap of an oxide of Zn, Cd, In or tetravalent Sn in r²SCAN is often half the real one."], "structure": {"cell": {"a": 5.153, "c": 13.606}, "sites": [["Zn", "3a", 0, 0, 0], ["Zn", "3a", 0, 0, 0.4988], ["Ga", "3a", 0, 0, 0.2207], ["Sb", "3a", 0, 0, 0.7173], ["O", "9b", 0.0441, 0.3502, 0.7903], ["O", "9b", 0.0438, 0.6926, 0.2902]], "relaxed_in": "r²SCAN", "starting_structure": "a calculated one from the Alexandria database"}, "values": {"has_imaginary_modes": false, "highest_frequency_cm-1": 729, "optical_frequencies_at_gamma_cm-1": [112, 143, 170, 170, 204, 204, 235, 237, 237, 269, 269, 304, 304, 313, 420, 420, 421, 466, 495, 495, 537, 549, 549, 611, 666, 666, 717], "highest_longitudinal_frequency_at_gamma_cm-1": 725, "frequencies_at_zone_boundary_cm-1": {"q = (0, 1/2, 1)": [94, 110, 121, 140, 157, 157, 167, 179, 191, 235, 243, 260, 267, 295, 324, 325, 335, 392, 424, 468, 481, 498, 502, 562, 569, 617, 633, 653, 692, 706], "q = (1/2, 0, 1/2)": [95, 98, 113, 127, 143, 148, 191, 208, 218, 229, 238, 248, 264, 282, 304, 319, 367, 374, 417, 452, 479, 499, 516, 566, 576, 584, 612, 646, 713, 724], "q = (0, 0, 3/2)": [102, 102, 112, 129, 129, 130, 210, 235, 235, 235, 249, 249, 275, 275, 294, 294, 401, 406, 444, 444, 480, 480, 507, 534, 606, 606, 625, 625, 702, 729]}, "dispersion_cm-1": {"(ζ, 0, 0)": {"ζ = 0": [0, 0, 0, 112, 143, 170, 174, 204, 205, 235, 237, 260, 269, 272, 304, 309, 313, 420, 421, 466, 473, 495, 537, 546, 549, 602, 611, 666, 717, 725], "ζ = 3/4*": [91, 102, 112, 134, 140, 156, 182, 199, 223, 230, 236, 263, 272, 288, 301, 324, 358, 391, 430, 464, 483, 499, 508, 541, 578, 593, 629, 647, 705, 721], "ζ = 3/2": [94, 110, 121, 140, 157, 157, 167, 179, 191, 235, 243, 260, 267, 295, 324, 325, 335, 392, 424, 468, 481, 498, 502, 562, 569, 617, 633, 653, 692, 706]}, "(ζ, ζ, 0)": {"ζ = 0": [0, 0, 0, 112, 143, 170, 174, 204, 205, 235, 237, 260, 269, 272, 304, 309, 313, 420, 421, 466, 473, 495, 537, 546, 549, 602, 611, 666, 717, 725], "ζ = 1/3*": [94, 105, 121, 136, 140, 151, 164, 187, 219, 232, 244, 255, 274, 284, 314, 333, 356, 370, 416, 459, 482, 494, 509, 562, 581, 602, 618, 652, 706, 713], "ζ = 1/2": [94, 110, 121, 140, 157, 157, 167, 179, 191, 235, 243, 260, 267, 295, 324, 325, 335, 392, 424, 468, 481, 498, 502, 562, 569, 617, 633, 653, 692, 706]}, "(0, 0, ζ)": {"ζ = 0": [0, 0, 0, 115, 164, 170, 170, 204, 204, 237, 237, 269, 269, 296, 304, 304, 410, 420, 420, 421, 476, 495, 495, 545, 549, 549, 666, 666, 712, 718], "ζ = 3/4*": [64, 66, 111, 118, 149, 152, 159, 216, 217, 243, 248, 266, 276, 280, 298, 303, 401, 416, 429, 430, 492, 493, 493, 540, 564, 569, 654, 655, 706, 726], "ζ = 3/2": [102, 102, 112, 129, 129, 130, 210, 235, 235, 235, 249, 249, 275, 275, 294, 294, 401, 406, 444, 444, 480, 480, 507, 534, 606, 606, 625, 625, 702, 729]}}, "density_of_states": {"bin_width_cm-1": 40, "percent_of_modes": [0, 1, 8, 10, 7, 8, 10, 7, 5, 3, 4, 4, 9, 2, 7, 4, 3, 5, 1]}, "mean_frequency_cm-1": 359, "mean_frequency_by_element_cm-1": {"Zn": 180, "Ga": 223, "Sb": 243, "O": 460}, "debye_temperature_of_the_mean_frequency_K": 688, "widest_gap_cm-1": 26, "branch_groups": [{"branches": 28, "range_cm-1": [0, 666], "kinetic_energy_percent": {"O": 57, "Zn": 21, "Ga": 11, "Sb": 11}}, {"branches": 2, "range_cm-1": [692, 729], "kinetic_energy_percent": {"O": 95}}], "zero_point_energy_meV_per_atom": 66.7, "vibrational_free_energy_meV_per_atom": {"50 K": 67, "100 K": 65, "200 K": 57, "298 K": 41, "600 K": -44, "1000 K": -211}, "vibrational_entropy_J_per_K_mol_atoms": {"50 K": 1.0, "100 K": 4.3, "200 K": 12.1, "298 K": 18.9, "600 K": 33.9, "1000 K": 46.0}, "isochoric_heat_capacity_J_per_K_mol_atoms": {"50 K": 2.5, "100 K": 7.6, "200 K": 15.0, "298 K": 19.0, "600 K": 23.1, "1000 K": 24.3}, "isochoric_specific_heat_at_298_K_J_per_g_K": 0.455, "mean_on_site_force_constant_N_per_m": {"Zn": 160, "Ga": 240, "Sb": 572, "O": 225}, "rms_displacement_along_one_axis_at_298_K_Å": {"Zn": 0.079, "Ga": 0.063, "Sb": 0.053, "O": 0.073}, "rms_displacement_along_one_axis_at_0_K_Å": {"Zn": 0.042, "Ga": 0.036, "Sb": 0.028, "O": 0.053}, "rms_displacement_by_axis_at_298_K_Å": {"Zn": {"c": 0.095, "perpendicular to c": 0.07}, "Ga": {"c": 0.066, "perpendicular to c": 0.061}, "Sb": {"c": 0.055, "perpendicular to c": 0.052}, "O": {"c": 0.08, "perpendicular to c": 0.07}}}, "ground_state": {"method": "r²SCAN", "program": "dft", "energy_above_hull_meV_per_atom": 42, "magnetic_order": "none"}, "notes_on_the_results": {"notes": ["The zone's boundary is listed only where a wave doubles the cell. The softest mode there has 59% of its kinetic energy on Zn, 19% on Sb, 12% on O and 11% on Ga. Zn moves furthest."]}, "run_times": {"this_property": ["r²SCAN single point, 21 runs (10 atoms, 6×6×6 k-mesh): 14 to 26 s each on 4 vCPUs (AMD EPYC), summing to 7.9 min.", "r²SCAN single point, 72 runs (20 atoms, 108 k-points): 9 to 19 s each on 16 vCPUs (AMD EPYC), summing to 15 min.", "r²SCAN DFPT permittivity and Born charges with their ground state (10 atoms, 162 k-points, further k-points of its own for the field's response): 25 s on 16 vCPUs (AMD EPYC).", "phonopy, phonon spectrum and thermal properties from given force constants (10 atoms): 7 s on 4 vCPUs (AMD EPYC).", "phonopy, phonon density of states from given force constants (10 atoms): 4 s on 4 vCPUs (AMD EPYC).", "phonopy, phonon dispersion from given force constants (10 atoms): 2 s on 4 vCPUs (AMD EPYC).", "Together these used 4.6 vCPU-hours."]}}